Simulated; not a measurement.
{"formula": "VRu2Pd", "space_group": "P4/mmm", "property": "plasma frequency and Fermi velocity", "method": {"name": "r²SCAN", "program": "The DFT code and BoltzTraP2 26.3.1", "known_error": "In our tests on 28 metals, its plasma frequencies missed the measured ones by 13% in the median and were mostly too high, most of all in the magnets Fe and FeSn, at 1.7 and 2.6 times the measured."}, "notes": ["BoltzTraP2 interpolated the bands from 322 irreducible k-points. The sums over the Fermi surface are at 300 K, without spin–orbit coupling. The plasma frequency is Drude's, unscreened. All electrons are taken to have one mean free path λ, which isn't calculated. Correlations that make electrons heavier are left out."], "structure": {"cell": {"a": 3.812, "c": 3.751}, "sites": [["V", "1a", 0, 0, 0], ["Ru", "2e", 0, 0.5, 0.5], ["Pd", "1c", 0.5, 0.5, 0]], "relaxed_in": "r²SCAN", "starting_structure": "a calculated one from the Alexandria database"}, "values": {"plasma_frequency_eV": 6.07, "rms_fermi_velocity_1e5_m_per_s": 4.78, "resistivity_times_mean_free_path_1e-16_ohm_m2": 7.16, "lowest_plasma_frequency_eV": 5.71, "highest_plasma_frequency_eV": 6.24, "resistivity_times_mean_free_path_along_best_axis_1e-16_ohm_m2": 6.87, "resistivity_times_mean_free_path_along_worst_axis_1e-16_ohm_m2": 7.84}, "ground_state": {"method": "r²SCAN", "program": "dft", "energy_above_hull_meV_per_atom": 110, "magnetic_order": "none"}, "notes_on_the_results": {"notes": ["The plasma frequency is 6.24 eV in the ab plane and 5.71 along c, with a root mean square of 6.07. On their own k-mesh, these sums have 0.84 states per eV and atom at the Fermi level.", "The resistivity times λ is 6.87 × 10⁻¹⁶ Ω m² in the ab plane and 7.84 along c, with a harmonic mean of 7.16."]}, "run_times": {"this_property": ["r²SCAN single point with band energies, 3 runs (4 atoms, 800 k-points): from 10 s (bands at 135 k-points) to 13 s (bands at 320 k-points) on 4 vCPUs (Intel Xeon), summing to 35 s.", "BoltzTraP2, band interpolation and Boltzmann transport, 2 runs (4 atoms, 8 bands): 11 s (135 irreducible k-points) and 11 s (322 irreducible k-points) on 4 vCPUs (AMD EPYC).", "Together these used 3.8 vCPU-minutes."]}}